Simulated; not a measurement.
{"formula": "Mg8RhSn2", "space_group": "Immm", "property": "Mössbauer parameters", "of": {"nucleus": "119Sn"}, "method": {"name": "r²SCAN", "program": "dft", "known_error": "In our tests its isomer shifts missed 27 measured ones by 0.12 mm/s on average, and its splittings were typically a quarter off, and too large for tin(II)."}, "notes": ["The parameters are for atoms at rest. Velocities are for the γ ray of 23.87 keV. The splitting has the sign of eQVzz, for the excited level's tabulated quadrupole moment Q of −132 mb (Stone, IAEA, INDC(NDS)-0833, 2021).", "The isomer shift is against CaSnO₃ or SnO₂, from the density at the nucleus by a straight line that is fitted to the measured shifts of 27 sites. How well it ranks similar crystals hasn't been tested.", "Spin–orbit coupling is left out, which can move the gradients at and beside Sn. In our tests it moved some heavy elements' by next to nothing, and Bi's in Bi₂Se₃ by over half.", "Where the asymmetry is near 1, the signs and Vzz's axis say little."], "structure": {"cell": {"a": 4.756, "b": 6.833, "c": 14.373}, "sites": [["Mg", "4g", 0, 0.2279, 0], ["Mg", "4i", 0, 0, 0.1762], ["Mg", "8l", 0, 0.2434, 0.3674], ["Rh", "2b", 0, 0.5, 0.5], ["Sn", "4j", 0.5, 0, 0.3205]], "relaxed_in": "r²SCAN", "starting_structure": "a calculated one from the Alexandria database"}, "values": {"sites": {"Sn": {"isomer_shift_mm_per_s": 1.97, "quadrupole_splitting_mm_per_s": -0.23, "Vzz_1e21_V_per_m2": 2.49, "asymmetry": 0.82, "Vzz_axis": "along b"}}}, "ground_state": {"method": "r²SCAN", "program": "dft", "energy_above_hull_meV_per_atom": 54, "magnetic_order": "none"}, "notes_on_the_results": {"notes": ["At Sn, a coarser mesh of k-points changes the quadrupole splitting by 0.02 mm/s.", "By Löwdin's projections, Sn's valence shell holds 1.78 s and 4.40 p electrons, of which the p orbital along the axis of Vzz holds 1.47 electrons, and the two across it 1.47 each on average. These counts move charge from anions to cations, so they compare only between sites with like neighbours, and to about 0.03 electron. In our tests an imbalance of under 0.2 electron followed the gradient poorly. In a few test crystals an s electron was worth about +3.6 mm/s of shift, and a p electron −0.4.", "The remaining notes are on the crystal's structure and ground state.", "The crystal's relaxation began in space group C2/m with 11 atoms in the primitive cell, and ended within 0.03 Å of the higher symmetry of space group Immm."]}, "run_times": {"this_property": ["r²SCAN single point with electric field gradients, 2 runs (11 atoms): 13 s (384 k-points) and 21 s (960 k-points) on 16 vCPUs (AMD EPYC).", "r²SCAN single point (11 atoms, 384 k-points): 15 s on 16 vCPUs (AMD EPYC).", "Together these used 13 vCPU-minutes."]}}